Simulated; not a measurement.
{"fragment": "Ti(NH)F3", "formula": "TiHNF3", "face": "TiN(100)", "about": "Part of a network of reactions for the thermal atomic layer deposition of TiN on itself. The slab was cut from the crystal at rev-vdW-DF2's lattice (a = 4.230 Å), and is 6.4 Å thick, with its lowest 50% of atoms held and N and Ti outermost. In rev-vdW-DF2 it had the lowest surface energy of 6 endings with the film's own formula, of 6 low-index faces that aren't polar, each in its smallest cell. In rev-vdW-DF2's tests of this slab with Cl, CO and an adatom, a finer k-mesh than the energies' moved an energy of adsorption by up to 0.03 eV (1.4%), a wider cell (where the site was the same) by 0.010 eV (0.5%), and more held layers by 0.12 eV (6.2%), where the percentages are of those energies' mean size. Its low work function can bring the program's warning of density in the vacuum, but 7.5 Å more vacuum moved the energies of NH₃, NH₂ and Br by under 0.001 eV (0.1% of their binding). Vibrations are taken on a rigid slab, so by the reduced mass the stretch of a bond to one of its N, other than H's, can be a quarter or more too low.", "method": "Plane-wave PAW DFT. rev-vdW-DF2 made the structures and vibrations, from starts that learned potentials proposed, and r²SCAN+rVV10, optB88-vdW and RPBE are single points on those structures. optB88-vdW is close kin to rev-vdW-DF2, so their agreement shows little, and RPBE has no dispersion, so it binds large fragments too weakly. A star marks what is adsorbed. Each fragment is alone in its cell on a clean face, where a film that grows is crowded and rough. Energies are electronic, with no zero-point energy unless they say so. The slab is Ti48N48, with its lowest 48 atoms held, in a cell of 1.07 nm² by 22.5 Å, with a dipole correction. Its k-mesh is 2×2 shifted for structures and 3×3 for energies, which are extrapolated from a Gaussian smearing of 0.2 eV. Each energy had a search for lower electronic states. rev-vdW-DF2's also tested for a magnet, and the other methods have spin only where it found one. Free molecules and solids were relaxed in rev-vdW-DF2 too, in cells and meshes of their own, and each method has one cutoff for them and the slab. Atoms count as bonded within 1.22 times the sum of their covalent radii plus 0.1 Å, and hollows of different stacking aren't told apart. Wavenumbers are with the slab held still, so by the reduced mass the stretch of a bond to one of its atoms is too low, by up to about half where that atom is much the lighter.", "search": "The learned potential PET-MAD relaxed 112 starts, which were made by docking it at random sites. It then tried 96 changes to the lowest. Another learned potential relaxed 144 more starts. DFT relaxed 2 of the proposed structures.", "known_errors": ["Against 9 binding energies of H, O and small molecules on Ru, Rh and Ir, derived from measurements, the mean absolute error was 0.33 eV (29% of the mean size) in rev-vdW-DF2, 0.49 (43%) in r²SCAN+rVV10, 0.33 (29%) in optB88-vdW and 0.29 (25%) in RPBE. In rev-vdW-DF2, all of them were too strong. RPBE's error is mostly that of NH₃ and two alkanes, which it binds too weakly or not at all. In rev-vdW-DF2, 7 differences between them of over 0.2 eV (0.61 on average) were 25% off, and 100% had the right sign. So rev-vdW-DF2 missed our pass mark (0.2 eV and 25%, with differences under 50% off and 85% right in sign). Trends between faces are barely tested. No measured case had a halogen, a precursor or a large ligand, or was on Mo or a compound.", "In all 26 whole reactions that were checked against tabulated enthalpies (of metal halides, carbonyls and RuO₄), all four methods put the way from the gaseous precursor to the film too far uphill, by a mean 1.6 to 1.9 eV a molecule (47% to 57% of the mean size). Their spread doesn't show this error, and how it's shared among the steps is unknown.", "A random 75 early fragments were searched again, about three times as hard and from another seed. In rev-vdW-DF2 that found a state over 0.1 eV lower (3% of a mean formation energy) in 6 of them, by at most 0.8 eV. The larger ones among them had had about 50 to 65 starts on PET-MAD, where later ones have 112."], "first_starts_that_became_something_else_on_PET-MAD": {"TiF3* + NH*": 2}, "formation_energy_eV": {"reaction": "Ti(solid) + 3 HF(g) + NH3(g) → Ti(NH)F3* + 2.5 H2(g)", "rev-vdW-DF2": -7.32, "r²SCAN+rVV10": -8.14, "optB88-vdW": -7.83, "RPBE": -5.84, "range": "2.30 eV, 32% of their mean size (0.82 eV without RPBE)", "signs": "agree"}, "in_rev-vdW-DF2": {"bonded": "Ti to 1 N and 4 Ti; F to 1 Ti (×3); N to 1 Ti", "bonds_to_the_slab_Å": {"Ti1–N(s)": [1.91], "Ti1–Ti(s)": [2.81, 2.96, 2.96, 3.01], "F2–Ti(s)": [2.08], "F3–Ti(s)": [2.08], "F4–Ti(s)": [2.06], "N5–Ti(s)": [2.04]}, "own_bonds_Å": {"Ti1–F2": 1.98, "Ti1–F3": 1.98, "Ti1–F4": 2.04, "Ti1–N5": 1.84, "N5–H6": 1.02}, "bader_charge_e": -1.14, "bader_charges_e": {"Ti1": 2.0, "F2": -0.74, "F3": -0.74, "F4": -0.75, "N5": -1.28, "H6": 0.36}, "work_function_eV": {"clean": 3.17, "with_it": 3.83}, "d_band_centre_of_the_bonded_atoms_when_clean_eV": 0.79, "largest_move_of_a_slab_atom_Å": 0.24, "wavenumbers_cm-1": "138 147 154 185 230 255 263 280 294 317 387 411 418 470 480 592 705 3425", "poses_and_their_eV_above_it_on_the_structures_mesh": [["Ti to 1 N and 4 Ti; F to 1 Ti (×3); N to 1 Ti", 0.0], ["Ti to 1 N and 4 Ti; F to 1 Ti (×2); N to 1 Ti", 0.3]], "structure_Å": "Ti1 0.00 0.00 1.92; F2 -0.58 1.89 2.02; F3 0.19 -1.97 2.02; F4 -2.00 -0.40 2.03; N5 1.80 0.36 2.09; H6 2.57 0.50 2.74; Ti(s) -0.53 2.15 -0.04; Ti(s) 2.08 0.41 0.07; Ti(s) -2.26 -0.45 -0.02; Ti(s) 0.34 -2.20 -0.04; N(s) -0.08 -0.02 0.02"}, "run_times": ["a search for a fragment's poses with the learned potential PET-MAD (102 atoms): 417 s on 16 vCPUs (Intel Xeon).", "relaxations with a learned potential, and not DFT (102 atoms): 27 s on one shared H100.", "rev-vdW-DF2 relaxation of a slab, 3 runs (96 to 102 atoms): 72 to 445 s each on 16 vCPUs (Intel Xeon).", "rev-vdW-DF2 single point on a slab, with a search for lower electronic states, 3 runs (96 to 102 atoms): 50 to 382 s each on 16 vCPUs (AMD EPYC, Intel Xeon).", "r²SCAN+rVV10 single point on a slab, with a search for lower electronic states, 2 runs (96 to 102 atoms): 131 to 657 s each on 16 vCPUs (AMD EPYC, Intel Xeon).", "optB88-vdW single point on a slab, with a search for lower electronic states, 2 runs (96 to 102 atoms): 105 to 184 s each on 16 vCPUs (Intel Xeon).", "RPBE single point on a slab, with a search for lower electronic states, 2 runs (96 to 102 atoms): 47 to 94 s each on 16 vCPUs (Intel Xeon).", "rev-vdW-DF2 force constants of an adsorbate by finite differences in the DFT code (102 atoms): 852 s on 16 vCPUs (Intel Xeon)."]}